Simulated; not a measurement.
{"property": "formation energy and charge levels of a defect in a 2D semiconductor or insulator", "host": "monolayer MoTe₂ (2H)", "formula": "MoTe2", "defect": "an adatom of Ir", "symbol": "Ir_ad", "series": ["Adatoms on monolayer MoTe₂, with what is put in changing", "Monolayers with Ir as an adatom, with the host changing"], "method": "Plane-wave PAW DFT in our DFT code, on a free-standing monolayer that repeats only in its plane, with no symmetry and no vibrations. r²SCAN+rVV10 made 93 rough relaxations in a cell of 36 sites at one k-point, from different sites, remade bonds, random moves and net spins, and from the lowest neutral shapes among 120 relaxations in a learned potential. The search had no starts from the learned potential PET-MAD. In 3,051 other cases its starts gave a neutral form over 0.1 eV (4% of a typical gap) below the other first starts' in 1.0%, and such a form of another defect in 2.4%. That test covered only neutral states. r²SCAN+rVV10 relaxed the lowest few at each charge in the main cell of 108 sites at Γ, and HSE06, which has no dispersion here, relaxed the lowest few of those, and each charge's shape at the next. r²SCAN+rVV10 also tried HSE06's lowest. rev-vdW-DF2 relaxed only r²SCAN+rVV10's lowest, or failing that HSE06's. Each of these three functionals has its own lattice, which is held. Forces were brought under 0.025 eV/Å. The charges from −2 to +2 were tried. The screened hybrid is a single point on HSE06's structure. It is r²SCAN with a share of exact exchange that follows the sheet's calculated screening, from 5% at short range to 100% at long range. Spin–orbit coupling is only in the values that name it, which are single points with any moment along the normal. Each listed charge's lowest state in the main cell was tested by our DFT code's search for lower electronic states. A charged cell is corrected to a lone defect by our own form of the dielectric-slab correction (after Komsa and others, Phys. Rev. X 4, 031044), with r²SCAN+rVV10's static polarisabilities and the far atoms' potentials.", "lab_check_and_known_error": "This kind missed its lab check for levels, sites and ionisation energies, and passed it for the type of doping. The levels were measured by tunnelling in Mo and W dichalcogenides on substrates, while these sheets are free, and are themselves uncertain by 0.1 to 0.35 eV. With spin–orbit shifts added, HSE06's one-electron levels missed 21 measured depths by 0.30 eV on average (14% of the gap, against a mark of 10%), mostly by being shallower, and ordered 87% of clearly different pairs rightly. Its charge transition levels missed 12 by 0.29 eV (15%), the screened hybrid's by 0.27 (14%), and both ordered only 55% rightly. HSE06 had the measured type of doping in 24 of 26 cases, and the site, shape or spin in 10 of 14, some of them measured on thicker crystals, and two hosts' ionisation energies missed by 3% on average. Before doubtful measurements were set aside those were 25 of 29, 10 of 15 and, for three hosts, 6%. No formation energy was checked against a measurement. In r²SCAN+rVV10, and mostly in Mo and W dichalcogenides, a cell about twice as large moved formation energies and levels by 0.02 eV on average (under 1% of the mean energy or gap), though a shallow carrier's can move by 0.2. In that functional VASP repeated 49 formation energies to 0.02 eV on average (0.7% of their mean size), and 99 levels to under 0.01 eV (0.3% of the gap). In 59 cases from across this kind, a search with three times the starts found an HSE06 state that was over 0.1 eV lower (4% of a typical gap) at 10 of 195 charges, by up to 0.85 eV, though at none in a Mo or W dichalcogenide.", "definitions": "A defect counts as named while its guests stay near their sites and no other atom leaves its own by most of a bond. Other defects of the same atoms, such as swaps, weren't searched in full. Charge transition levels are thermodynamic, between the lowest shapes and spins found at each charge, and include the weakly screened energy of charging a sheet in vacuum. Of the band gaps, only the screened hybrid's and G₀W₀'s have that energy too, so a level just beyond another method's edge (a negative depth) can be inside a free sheet's gap. The screened hybrid's depths can be a few tenths of an eV too large, as its gap is mostly wider than G₀W₀'s and lacks spin–orbit coupling. A substrate or a dielectric would narrow the gap, and make donors and acceptors shallower. A carrier spreads over the cell if its mean weight on the outer half of the atoms is over 60% of that on all. A charge that is only such a carrier isn't counted, and a method that doesn't hold a charge has no value for its levels. A defect that is positive at mid-gap acts as a donor, and one that is negative as an acceptor, while a neutral one may still be a deep trap. There two charges are given where a level lies within 0.1 eV, and a neutral defect's spread carrier counts as given up. The screening length is 2π times the in-plane polarisability. One-electron levels are Kohn–Sham eigenvalues above that method's valence band, aligned by the far atoms with no charge correction. They're among the ten bands on either side of the last filled one, less those that spread over the cell. Without spin or spin–orbit coupling each holds two electrons. HSE06's solid reservoirs have r²SCAN+rVV10's cells, which are scaled to its own minimum unless they hold layers, chains or molecules. In a limit that is rich in one of the host's elements, the monolayer sets the other's, and no further compound is considered. A method in which the monolayer is unstable against its elements has no such limits. Heights count from the bent sheet, and nearest atoms are in Å from the defect's middle, with z along the normal. Moments are Hirshfeld's. A small v is a vacancy.", "notes": ["HSE06 suits metals poorly, so its formation energies that rest on metallic Ir are less sure, though the levels don't rest on that. In HSE06, r²SCAN+rVV10 and rev-vdW-DF2 that metal has a cohesion of about 6.4, 7.6 and 7.7 eV an atom.", "In HSE06 and r²SCAN+rVV10 neutral Ir_ad is metastable, since the same atoms are lower as another defect, which is described at the end. No barrier between them was calculated, and no other neutral value is of that form.", "At the charge +2, HSE06 didn't hold a further hole at the defect.", "At the charge -2, r²SCAN+rVV10 didn't hold a further electron at the defect."], "host_values": {"lattice_constants_Å": {"HSE06": [3.512], "r²SCAN+rVV10": [3.54], "rev-vdW-DF2": [3.538]}, "bonds_in_HSE06_Å": {"Mo–Te": [2.7]}, "band_gap_eV": {"HSE06": 1.57, "screened hybrid": 1.9, "r²SCAN+rVV10": 1.17, "rev-vdW-DF2": 1.11, "r²SCAN+rVV10 with spin–orbit coupling": 1.04, "G₀W₀ from r²SCAN, on HSE06's structure": 1.67}, "valence_band_from_the_vacuum_eV": {"HSE06": -5.22, "screened hybrid": -5.4, "r²SCAN+rVV10": -5.08, "rev-vdW-DF2": -5.08, "r²SCAN+rVV10 with spin–orbit coupling": -4.95}, "static_screening_length_in_r²SCAN+rVV10_Å": 67.6, "carriers_trapped_by_the_perfect_sheet": {"about": "In the same cells and methods, the sheet with no defect was searched for a pair of holes or of electrons that traps itself, from joined atoms and broken bonds, and in HSE06 for a single carrier, from a few distortions. A positive depth means that they are lower trapped than in the band, and a negative one that the state is metastable. No barrier to trapping was calculated, and none of this was checked against a measurement.", "states": [{"carriers": "an electron", "structure_in_HSE06": "No bond is made or broken. The largest moment is 0.78 μB, on Mo.", "transition": "(0/-1)", "below_the_conduction_band_eV": {"HSE06": -0.06, "screened hybrid": 0.02}}, {"carriers": "two electrons", "structure_in_HSE06": "No bond is made or broken. The largest moment is 0.80 μB, on Mo.", "transition": "(0/-2)", "below_the_conduction_band_eV": {"HSE06": -0.33, "screened hybrid": -0.24}}]}, "formation_energy_eV_per_formula_unit": {"HSE06": -1.0, "r²SCAN+rVV10": -0.66, "rev-vdW-DF2": -0.53}}, "formation_energy_when_neutral_eV": {"caution": "Some of these results are doubtful; see the notes after them.", "from fcc Ir": {"HSE06": 3.75, "r²SCAN+rVV10": 4.11, "rev-vdW-DF2": 4.02}, "notes_on_the_results": {"caution": ["At the charge 0 the same atoms were 1.0 eV lower as another defect, in HSE06, which isn't counted."]}}, "energy_released_as_the_free_neutral_atom_joins_the_sheet_eV": {"HSE06": 2.69, "r²SCAN+rVV10": 3.46, "rev-vdW-DF2": 3.68}, "charge_with_the_Fermi_level_at_mid_gap": {"HSE06": "0", "screened hybrid": "0", "r²SCAN+rVV10": "0", "rev-vdW-DF2": "0 or -1"}, "charges_stable_within_the_gap": {"HSE06": [1, 0, -1], "screened hybrid": [1, 0, -1]}, "charge_transition_levels": [{"transition": "(+1/0)", "caution": "Some of these results are doubtful; see the notes after them.", "from_the_vacuum_eV": {"HSE06": -5.01, "screened hybrid": -5.0, "r²SCAN+rVV10": -5.06, "rev-vdW-DF2": -5.15, "r²SCAN+rVV10 with spin–orbit coupling": -5.03}, "above_the_valence_band_eV": {"HSE06": 0.21, "screened hybrid": 0.4, "r²SCAN+rVV10": 0.02, "rev-vdW-DF2": -0.07, "r²SCAN+rVV10 with spin–orbit coupling": -0.09}, "below_the_conduction_band_eV": {"HSE06": 1.36, "screened hybrid": 1.5, "r²SCAN+rVV10": 1.16, "rev-vdW-DF2": 1.17, "r²SCAN+rVV10 with spin–orbit coupling": 1.13}, "notes_on_the_results": {"caution": ["At the charge 0 the same atoms were 1.0 eV lower as another defect, in HSE06, which isn't counted."]}}, {"transition": "(0/-1)", "caution": "Some of these results are doubtful; see the notes after them.", "from_the_vacuum_eV": {"HSE06": -4.28, "screened hybrid": -4.31, "r²SCAN+rVV10": -4.38, "rev-vdW-DF2": -4.47, "r²SCAN+rVV10 with spin–orbit coupling": -4.33}, "above_the_valence_band_eV": {"HSE06": 0.94, "screened hybrid": 1.09, "r²SCAN+rVV10": 0.7, "rev-vdW-DF2": 0.61, "r²SCAN+rVV10 with spin–orbit coupling": 0.61}, "below_the_conduction_band_eV": {"HSE06": 0.63, "screened hybrid": 0.81, "r²SCAN+rVV10": 0.47, "rev-vdW-DF2": 0.5, "r²SCAN+rVV10 with spin–orbit coupling": 0.42}, "notes_on_the_results": {"caution": ["At the charge 0 the same atoms were 1.0 eV lower as another defect, in HSE06, which isn't counted."]}}], "agreement_of_the_methods": "HSE06, r²SCAN+rVV10 and rev-vdW-DF2 agree on the sign of the formation energy from the elements, and span 0.36 eV, or 9% of the largest. HSE06, screened hybrid, r²SCAN+rVV10 and rev-vdW-DF2 agree on its charge at mid-gap, though a level lies close to there. From the vacuum, the 4 functionals' (+1/0) levels span 0.15 eV, or 10% of HSE06's gap. From the vacuum, the 4 functionals' (0/-1) levels span 0.19 eV, or 12% of HSE06's gap.", "states": [{"charge": 1, "method": "HSE06", "net_spin_μB": 2, "structure": "One Ir lies 1.12 Å beyond the sheet's outer plane of atoms, in line with a site of Mo along the normal, with 3 Te at 2.50 Å and 1 Mo at 2.84 Å.", "largest_moments_μB": ["Mo 1.12", "Ir 0.96", "Mo -0.08", "Mo -0.08", "Mo -0.08", "Mo -0.08", "Mo -0.08"], "Bader_charges_e": ["Ir -0.40"], "one_electron_levels_in_the_gap_eV": {"HSE06": ["1.33: up, empty, 56% on Mo, 24% on Ir, 20% on Te", "0.80 (×2): down, empty, 38% on Mo, 35% on Ir, 27% on Te"], "r²SCAN+rVV10 with spin–orbit coupling": ["0.20: empty", "0.29: empty", "0.89: empty"]}, "charge_correction_eV": 0.67, "nearest_atoms": ["Ir 0.00 0.00 3.00", "Te 0.00 2.28 1.97", "Te 1.97 -1.14 1.97", "Te -1.97 -1.14 1.97", "Mo 0.00 0.00 0.16"], "next_states_found": [{"higher_by_eV": {"HSE06": 0.2}, "net_spin_μB": 0, "structure": "One Ir lies 1.12 Å beyond the sheet's outer plane of atoms, in line with a site of Mo along the normal, with 3 Te at 2.49 Å and 1 Mo at 2.84 Å."}]}, {"charge": 0, "method": "HSE06", "net_spin_μB": 1, "structure": "One Ir lies 1.10 Å beyond the sheet's outer plane of atoms, in line with a site of Mo along the normal, with 3 Te at 2.48 Å and 1 Mo at 2.80 Å.", "largest_moments_μB": ["Ir 0.54", "Mo 0.53", "Mo -0.06", "Mo -0.05"], "Bader_charges_e": ["Ir -0.52"], "one_electron_levels_in_the_gap_eV": {"HSE06": ["0.16: down, filled, 43% on Mo, 29% on Te, 28% on Ir", "1.02: down, empty, 39% on Mo, 37% on Ir, 24% on Te"], "r²SCAN+rVV10 with spin–orbit coupling": ["0.02: filled", "0.12: filled", "0.41: empty"]}, "nearest_atoms": ["Ir 0.00 0.00 2.99", "Te -0.06 2.25 1.95", "Te 1.92 -1.17 1.94", "Te -1.98 -1.14 1.99", "Mo 0.00 0.00 0.19"]}, {"charge": -1, "method": "HSE06", "net_spin_μB": 0, "structure": "One Ir lies 1.10 Å beyond the sheet's outer plane of atoms, in line with a site of Mo along the normal, with 3 Te at 2.46 Å and 1 Mo at 2.80 Å.", "Bader_charges_e": ["Ir -0.66"], "one_electron_levels_in_the_gap_eV": {"HSE06": ["0.21: filled, 41% on Mo, 35% on Te, 24% on Ir", "0.34 (×2): filled, 41% on Mo, 33% on Ir, 27% on Te"], "r²SCAN+rVV10 with spin–orbit coupling": ["0.06 (×2): filled", "0.27 (×2): filled", "0.32 (×2): filled"]}, "charge_correction_eV": 0.66, "nearest_atoms": ["Ir 0.00 0.00 2.98", "Te 0.00 2.24 1.95", "Te 1.94 -1.12 1.95", "Te -1.94 -1.12 1.95", "Mo 0.00 0.00 0.19"]}], "lowest_neutral_shapes_of_the_search": [{"method": "r²SCAN+rVV10, roughly, in the small cell", "above_the_lowest_eV": 0.0, "net_spin_μB": 1, "structure": "One Ir lies 1.05 Å beyond the sheet's outer plane of atoms, in line with a site of Mo along the normal, with 3 Te at 2.48 Å and 1 Mo at 2.78 Å."}, {"method": "r²SCAN+rVV10, roughly, in the small cell", "above_the_lowest_eV": 0.94, "net_spin_μB": 1, "structure": "One Ir lies 1.62 Å beyond the sheet's outer plane of atoms, in a hollow, with 3 Te at 2.53, 2.56 and 2.59 Å."}, {"method": "r²SCAN+rVV10, roughly, in the small cell", "above_the_lowest_eV": 1.55, "net_spin_μB": 1, "structure": "One Ir lies 2.23 Å beyond the sheet's outer plane of atoms, in line with a site of Te along the normal, with 1 Te at 2.38 Å."}], "the_same_neutral_atoms_as_another_defect": {"lower_by_eV": {"HSE06": 1.04, "r²SCAN+rVV10": 1.28}, "method": "HSE06", "net_spin_μB": 1, "structure": "One Ir lies 0.30 Å from the sheet's middle plane, in a hollow, with 3 Mo at 2.49 Å and 6 Te at 2.63 (×3), 2.81, 2.83 and 2.86 Å."}, "run_times": ["r²SCAN+rVV10 single point in our DFT code (36 atoms): 14 s on 4 vCPUs (AMD EPYC).", "r²SCAN+rVV10 rough relaxations of the search, up to eight in turn, in our DFT code, 17 runs (37 atoms): 129 to 6,368 s each on 4 vCPUs (AMD EPYC 9755).", "relaxations with a learned potential, and not DFT (37 atoms): 10 s on one shared H100.", "r²SCAN+rVV10 single point in our DFT code, 5 runs (108 to 109 atoms): 46 to 438 s each on 16 vCPUs (AMD EPYC, AMD EPYC 9755).", "r²SCAN+rVV10 relaxation in our DFT code, 10 runs (109 atoms): 232 to 840 s each on 16 vCPUs (AMD EPYC 9755, Intel Xeon 6975P-C).", "HSE06 single point in our DFT code (108 atoms): 14 s on one H100.", "HSE06 relaxation in our DFT code, 6 runs (109 atoms): 13 to 39 s each on one H100.", "r²SCAN+rVV10 search for a lower electronic state in our DFT code, 4 runs (109 atoms): 1,052 to 1,731 s each on 16 vCPUs (AMD EPYC 9755).", "HSE06 search for a lower electronic state in our DFT code, 4 runs (109 atoms): 54 to 101 s each on one H100.", "screened hybrid single point in our DFT code (108 atoms): 43 s on one H200.", "screened hybrid single point with a search for a lower electronic state in our DFT code, 3 runs (109 atoms): 82 to 286 s each on one H100.", "rev-vdW-DF2 single point in our DFT code (108 atoms): 26 s on 16 vCPUs (AMD EPYC).", "rev-vdW-DF2 relaxation with a search for a lower electronic state in our DFT code, 3 runs (109 atoms): 100 to 645 s each on 16 vCPUs (AMD EPYC 9755, Intel Xeon 6975P-C).", "r²SCAN+rVV10 spin–orbit single point in our DFT code (108 atoms): 17 s on one H100.", "r²SCAN+rVV10 spin–orbit single point with a search for a lower electronic state in our DFT code, 3 runs (109 atoms): 30 to 99 s each on one H100."]}